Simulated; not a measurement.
{"formula": "Ca2Mg6Zn", "space_group": "C2/m", "property": "Bader charges", "method": {"name": "r²SCAN, with Bader's analysis of the density", "program": "our DFT code", "known_error": "In our tests on over 100 crystals, our DFT code's and VASP's mean charges of an element differed by 0.01 e in the median, and by about 0.3 e at most, in perchlorates, where our DFT code's match a calculation with all the electrons."}, "notes": ["Sites are numbered by element in the order of the structure's list, and are given only where an element's atoms differ by 0.05 e or more.", "A Bader charge is not an oxidation state: in a salt it's usually smaller, and in an alloy it also counts how the atoms share the space.", "Our own script averages the atoms' charges, and gives any maximum of the density on a bond between two like atoms of a non-metal or metalloid to those atoms.", "Electrons between the atoms, as in an electride, count as an atom's unless the density has a maximum there."], "structure": {"cell": {"a": 10.39, "b": 6.478, "c": 6.906, "beta": 98.51}, "sites": [["Ca", "4i", 0.3393, 0, 0.1177], ["Mg", "4i", 0.1359, 0, 0.6979], ["Mg", "8j", 0.1124, 0.2624, 0.3441], ["Zn", "2a", 0, 0, 0]], "relaxed_in": "r²SCAN", "starting_structure": "a calculated one from the Alexandria database"}, "values": {"mean_charges_e": {"Ca": 1.28, "Mg": 0.04, "Zn": -2.82}, "charges_of_unlike_sites_e": {"Mg1": -0.28, "Mg2": 0.2}, "mean_basin_volumes_Å3": {"Ca": 17.5, "Mg": 24.2, "Zn": 49.5}}, "ground_state": {"method": "r²SCAN", "program": "our DFT code", "energy_above_hull_meV_per_atom": 73, "magnetic_order": "none"}, "run_times": {"this_property": ["Our DFT code, r²SCAN single point with Bader charges (9 atoms, 384 k-points): 11 s on 16 vCPUs (AMD EPYC)."]}}